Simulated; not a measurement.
{"formula": "AgCuScF6", "space_group": "C2/c", "property": "magnetic ordering temperature, exchange couplings and magnons", "method": {"name": "r²SCAN+U (U = 3 eV on Cu) fit to collinear orders' energies, with a classical Monte Carlo", "program": "The DFT code and UppASD 6.0.2", "known_error": "Our tests had too few crystals with such spins to give its error."}, "notes": ["These values belong to the calculated collinear order, which may well not be the real one, and another order would have others.", "The couplings are from the energies of collinear orders, with the relaxed crystal held. 15 runs were made, in cells of up to 36 atoms. The k-meshes have 20 to 45 points.", "The Curie–Weiss temperature is much rougher than an ordering temperature, and can have the wrong sign where couplings compete.", "With the same couplings, quantum spins S would have mean-field and Curie–Weiss temperatures (S + 1)/S times as large as these classical ones.", "With a U the couplings and magnons may still be too strong. Classical spins order too low, which can hide that in the temperature.", "The remaining notes are on the crystal's structure and ground state.", "In our tests on five chlorides and bromides, the gap in r²SCAN with a U was up to 1.5 eV too narrow. We have tested no fluoride, whose gap may be several eV too narrow.", "r²SCAN+U can choose the wrong magnetic order, or give one to a crystal that really has none.", "Where Cu is beyond divalent, the gap and the moments can be false: r²SCAN with a U gave both to LaCuO₃, whose films are paramagnetic metals (Wang et al., arXiv:2504.07369, 2025).", "With a U, an order of the d orbitals can distort a crystal far more than it really does."], "caution": "Some of these results are doubtful; see the notes after them.", "structure": {"cell": {"a": 5.584, "b": 9.162, "c": 10.094, "beta": 91.2}, "sites": [["Ag", "4a", 0, 0, 0], ["Cu", "4e", 0, 0.3329, 0.25], ["Sc", "4e", 0, 0.6706, 0.25], ["F", "8f", 0.128, 0.4924, 0.3548], ["F", "8f", 0.1615, 0.1872, 0.868], ["F", "8f", 0.1825, 0.1864, 0.3473]], "relaxed_in": "r²SCAN+U (U = 3 eV on Cu)", "starting_structure": "a calculated one from the Alexandria database"}, "values": {"curie_temperature_K": null}, "ground_state": {"method": "r²SCAN+U", "program": "dft", "energy_above_hull_meV_per_atom": 56, "magnetic_order": "ferromagnetic", "kind_of_order_is_decided_in_this_method": false}, "notes_on_the_results": {"notes": ["Without a U, this fit gave KCuF₃ five times its measured temperature, so with spins on Cu none of the figures below is given as a value.", "They are fitted to E = −Σ J e·e over pairs of unit vectors, so a positive J favours parallel spins. There are 6 couplings, out to 7.9 Å, which take in those of longer bonds. The fit misses the energies by 0.00 meV per spin, where those energies span 0.10 meV per spin. The spins are Cu 1.0 μB, by the orders' net moments. One of the orders lies 0.09 meV per spin below the calculated order.", "The chief couplings in meV, each with the first atom's number of such neighbours: Cu–Cu +0.01 (4 at 5.36 Å), 0.00 (2 at 5.58 Å), −0.04 (2 at 5.91 Å), +0.01 (2 at 5.91 Å), 0.00 (2 at 6.01 Å), −0.02 (2 at 7.92 Å).", "All of one atom's couplings add up to: Cu −0.07 meV.", "Cooled in UppASD, the model ends in another collinear order, 0.09 meV per spin below this order. In that state the Cu–Cu pairs at 5.91 Å that are parallel in this order have a mean cosine of −1.00, and the Cu–Cu pairs at 7.92 Å that are parallel in this order have a mean cosine of −1.00.", "In a classical Monte Carlo (UppASD) the cooled state orders at 0.22 K, against 0.44 K in mean field. That state isn't the collinear order that was calculated. In one direction the order has next to no stiffness, so the Monte Carlo's figure depends much on the shape of the sample that was simulated, and isn't given as a value. The Curie–Weiss temperature is −0.28 K for these classical spins.", "The remaining notes are on the crystal's structure and ground state.", "The crystal's relaxation began in space group P-31c with 18 atoms in the primitive cell, and didn't keep that symmetry.", "The magnetic order is undecided, since the lowest states are too close to rank with confidence."]}, "run_times": {"this_property": ["r²SCAN+U single point, 2 runs (18 atoms, 45 k-points, spin-polarised): 23 to 39 s each on 4 vCPUs (AMD EPYC).", "r²SCAN+U single point, 13 runs (36 atoms, spin-polarised): from 14 s (20 k-points) to 28 s (24 k-points) on 16 vCPUs (AMD EPYC), summing to 4.7 min.", "UppASD, classical Heisenberg Monte Carlo temperature scan with the model's ground state (2 spins and 14 couplings per cell, supercells of some thousands of spins): 34 s on 16 vCPUs (AMD EPYC).", "Together these used 89 vCPU-minutes."]}}